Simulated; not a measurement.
{"formula": "Ca5Ga2", "space_group": "Ibam", "property": "orbital make-up of the electronic states", "method": {"name": "r²SCAN, with Löwdin's projections of the states", "program": "our DFT code", "known_error": "In our tests on 61 crystals, our DFT code and VASP agreed within 0.05 eV on a centre and 1 point on a share nine times in ten, but another choice of orbitals often changes a share by 10 to 60% of itself, and typically moves a centre by 0.1 eV, or by 0.3 for an early metal's d and 0.7 for a metal's p."}, "notes": ["Our DFT code projects the states on free atoms' orbitals, made orthogonal by Löwdin's method, and our own script averages over energy, so counts and shares are approximate.", "A shell's centre is the mean energy of the middle 80% of its filled states, over all its element's atoms, and its marks are the means around their 10% and 90% points. Its count includes its share of the bonds, so a formally empty shell has one too.", "Energies are from the Fermi level, and states are counted down to −17 eV. A shell may have gaps between its marks, so its centre is a mean and needn't be a level. Weight in a distant band can pull a mark far out, and the centre too.", "Densities of states are of both spins, and are converged to about 5%, except beside narrow peaks and in dips. Those at the Fermi level are averaged over about 0.1 eV, so beside a steep edge they take in its tail.", "The rest of the states lies in shells that aren't named, such as most elements' outer s, or in no orbital, as between the atoms. Most metals' empty p shells aren't projected on, so their neighbours' counts and shares take in part of that weight.", "The empty d shell of Ca is projected on for the shares, and not for the counts.", "The d shell of Ca is wide enough to take in part of the neighbours' states, so its weight at the Fermi level can be too high."], "structure": {"cell": {"a": 7.597, "b": 15.709, "c": 7.069}, "sites": [["Ca", "4a", 0, 0, 0.25], ["Ca", "8g", 0, 0.2309, 0.25], ["Ca", "8j", 0.1434, 0.4174, 0], ["Ga", "8j", 0.2508, 0.6218, 0]], "relaxed_in": "r²SCAN", "starting_structure": "a calculated one from the Alexandria database"}, "values": {"filled_shells": {"Ga 4s": {"electrons_per_atom": 1.6, "centre_eV": -5.63, "lower_mark_eV": -6.1, "upper_mark_eV": -3.6}, "Ga 4p": {"electrons_per_atom": 3.9, "centre_eV": -0.96, "lower_mark_eV": -2.2, "upper_mark_eV": -0.2}}, "states_at_the_fermi_level_per_eV_per_atom": 0.22, "mean_states_per_eV_per_atom_in_ranges_from_the_fermi_level": {"−1.5 to 0 eV": 0.76, "−0.3 to 0 eV": 0.75, "0 to 0.3 eV": 0.13, "0 to 1.5 eV": 0.66}, "shares_at_the_fermi_level_percent": {"Ga 4p": 50, "Ca 3d": 41, "the rest": 9}, "states_at_the_fermi_level_per_eV_per_atom_of_its_element": {"Ca 3d": 0.12, "Ga 4s": 0.001, "Ga 4p": 0.38}}, "ground_state": {"method": "r²SCAN", "program": "our DFT code", "energy_above_hull_meV_per_atom": 28, "magnetic_order": "none"}, "notes_on_the_results": {"notes": ["Within 1.5 eV of the Fermi level the density of states, per eV and atom and averaged over about 0.1 eV, is highest (1.45) at −0.40 eV. It stays above half of that from −0.88 to −0.18 eV. Within 1.5 eV of the Fermi level it is lowest (0.12) at +0.15 eV."]}, "run_times": {"this_property": ["Our DFT code, r²SCAN single point with density of states, 2 runs (14 atoms, 6×6×6 k-mesh, 10×10×10 k-mesh for the density of states): 44 to 51 s each on 16 vCPUs (AMD EPYC).", "Of these, the runs added for the analysis of the shells (methods run: r²SCAN) used 12 vCPU-minutes.", "Of these, the runs added for the analysis of the Fermi level (methods run: r²SCAN) used 14 vCPU-minutes.", "A calculation may also rest on runs that weren't added for it."]}}